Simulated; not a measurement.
{"formula": "DyAg2In", "space_group": "Fm-3m", "property": "shifts of the vibrations at Γ with pressure", "method": {"name": "harmonic modes at Γ, from force constants by perturbation theory in r²SCAN, in cells with 2% less and more volume, with the shape and atoms relaxed", "program": "Our DFT code, with our own scripts for the modes and their slopes", "known_error": "In our only test on a metal, Sb, the slope was nearly twice the measured one, while in 14 insulators without moments, half of 62 measured slopes, all under 10 cm⁻¹ per GPa, were met within 0.4."}, "notes": ["A Grüneisen parameter is −d ln ν/d ln V, and a slope is that times the frequency over the bulk modulus, both at zero pressure and 0 K.", "In our tests, two codes' Grüneisen parameters differed by up to 0.15 for lines above 170 cm⁻¹, and mostly by up to 0.4 for those from 90 to 150, and none under 90 was compared. For a line near 90 cm⁻¹ that pressure softens fast, they were −5.9 and −4.4.", "In our tests on 20 non-magnetic metals in r²SCAN, 1.5 times the k-points along each axis changed the highest line's Grüneisen parameter by 3% or less in 18, and by 10 and 14% in the other two.", "The k-points can move a metal's low modes far: in our tests a denser mesh raised one by half in one metal, and made a large imaginary one real in another.", "Our tests of these vibrations against measurement had no crystal with a partly filled 4f shell in the core.", "The remaining notes are on the crystal's structure and ground state.", "Dy is calculated as trivalent, with its 4f electrons held in the core, so their moment and levels are left out. Its PAW file is pslibrary's, regenerated with an added f projector that was set by agreement with VASP."], "caution": "Some of these results are doubtful; see the notes after them.", "structure": {"cell": {"a": 6.93}, "sites": [["Dy", "4a", 0, 0, 0], ["Ag", "8c", 0.25, 0.25, 0.25], ["In", "4b", 0.5, 0.5, 0.5]], "relaxed_in": "r²SCAN", "starting_structure": "a measured one from the Crystallography Open Database"}, "values": {"highest_mode_slope_cm-1_per_GPa": 2.9, "highest_mode_gruneisen_parameter": 2.0, "least_gruneisen_parameter_of_modes_from_50_cm-1": 2.0, "modes": [{"frequency_cm-1": 90, "symmetry": "T2g", "allowed_in": "Raman", "gruneisen_parameter": 2.5, "slope_cm-1_per_GPa": 2.6, "kinetic_energy_and_motion": "Ag 100%"}, {"frequency_cm-1": 111, "symmetry": "T1u", "allowed_in": "infrared", "gruneisen_parameter": 2.5, "slope_cm-1_per_GPa": 3.1, "kinetic_energy_and_motion": "In 76%, Ag 20%"}, {"frequency_cm-1": 129, "symmetry": "T1u", "allowed_in": "infrared", "gruneisen_parameter": 2.0, "slope_cm-1_per_GPa": 2.9, "kinetic_energy_and_motion": "Dy 62%, Ag 37%"}], "bulk_modulus_GPa": 87}, "ground_state": {"method": "r²SCAN", "program": "our DFT code", "energy_above_hull_meV_per_atom": 0, "magnetic_order_without_4f_moments": "none"}, "notes_on_the_results": {"notes": ["If it's really a metal, free electrons largely hide the infrared lines.", "A separate calculation of its harmonic spectrum, by frozen waves, found no imaginary mode at its own wavevectors."]}, "run_times": {"this_property": ["Our DFT code, r²SCAN relaxation in a fixed cell, 3 runs (4 atoms, 14×14×14 k-mesh, 1 step): 15 to 24 s each on 4 vCPUs (Intel Xeon), summing to 62 s.", "Our DFT code, r²SCAN DFPT Γ-point phonons with their ground state, 3 runs (4 atoms, 14×14×14 k-mesh): 3.2 to 3.8 min each on 16 vCPUs (Intel Xeon), summing to 11 min.", "Together these used 2.9 vCPU-hours."]}}